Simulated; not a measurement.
{"formula": "Ca3Si4", "space_group": "P6_3/m", "property": "refractive index and optical absorption", "method": {"name": "r²SCAN by independent particles, moved to HSE06's gap, without excitons, local fields, phonons or spin–orbit coupling", "program": "dft", "known_error": "In our tests on 54 crystals with direct gaps over 1.2 eV, it missed the refractive index measured below the gap by 3% on average, while Abbe numbers were about a quarter too high, and absorption near the edge was often only half the measured."}, "notes": ["Coordinates of k are in the reciprocal axes of the conventional cell."], "caution": "The crystal's structure or ground state is in some doubt; see the notes after the results.", "values": {"refractive_index_at_long_wavelengths": 4.26, "electronic_permittivity": 18.2, "refractive_index_at_589_nm": 4.23, "refractive_index_at_589_nm_by_polarisation": {"across c": 4.2, "along c": 4.33}, "birefringence_at_long_wavelengths": 0.081, "birefringence_at_589_nm": 0.127, "abbe_number": null, "onset_of_direct_absorption_at_1_per_μm_eV": 0.84, "onset_above_band_gap_eV": 0.13, "onset_of_direct_absorption_at_10_per_μm_eV": 1.17, "direct_absorption_at_589_nm_per_μm": 51, "efficiency_of_an_ideal_solar_cell_0.5_μm_thick_by_direct_absorption_percent": 21.3}, "structure": {"cell": {"a": 8.529, "c": 14.89}, "sites": [["Ca", "2a", 0, 0, 0.25], ["Ca", "2b", 0, 0, 0], ["Ca", "2c", "1/3", "2/3", 0.25], ["Ca", "12i", 0.0939, 0.4215, 0.5972], ["Si", "2d", "2/3", "1/3", 0.25], ["Si", "4f", "1/3", "2/3", 0.0579], ["Si", "6h", 0.3824, 0.0562, 0.25], ["Si", "12i", 0.0911, 0.3548, 0.1105]], "relaxed_in": "r²SCAN", "starting_structure": "a calculated one from the Materials Project"}, "ground_state": {"method": "r²SCAN", "program": "dft", "energy_above_hull_meV_per_atom": 0, "magnetic_order": "none"}, "notes_on_the_results": {"notes": ["Every transition is moved up by 0.24 eV, which makes the least direct gap 0.80 eV, as in HSE06. The band gap in HSE06 is 0.72 eV, and without phonons nothing is absorbed between the two.", "The transition across r²SCAN's least direct gap, at a point near k = (0.29, 0.14, 0), is weak: its Kane energy 2|p|²/m is 0.08 eV, as a mean over polarisations (0.12 across c and 0.00 along c). The first transition at that point whose mean Kane energy is 1 eV or more lies 1.01 eV higher.", "The polarisations' onsets lie close together: their spread, from where one reaches 1 per μm to where all do, is 0.04 eV.", "Up to 8 eV, the mean ε₂, smoothed by 0.1 eV, has a peak of 20 at 1.9 eV.", "Light of 589 nm lies above the direct gap, so the index there is the real part of a complex one, which we haven't tested and which can change fast with the wavelength. The mean index doesn't rise from 656 nm to 486, where it is 4.56 and 3.74, so it has no Abbe number.", "Sunlight (AM1.5G) offers 59.8 mA/cm² above the band gap of 0.72 eV, of which a film 500 nm thick on a mirror, with no reflection at its front, absorbs 53.1 by direct transitions. With only the radiative loss of a perfect absorber with that gap, a film's efficiency would be 21.3%.", "The onsets share the error of HSE06's gap. In our tests on 27 semiconductors to which it gave under 1 eV, HSE06 missed the measured gap by 0.2 eV on average.", "The remaining notes are on the crystal's structure and ground state.", "Learned potentials relaxed some other structures of this formula and put them higher, and DFT didn't calculate them, so one may still be lower.", "In r²SCAN, a gap as narrow as this crystal's is often half the real one, or less."]}, "run_times": {"this_property": ["HSE06 single point with band energies (42 atoms, 2×2×2 k-mesh, bands at 5 k-points): 40 s on 32 vCPUs (AMD EPYC).", "r²SCAN single point with independent-particle optics (42 atoms, 48 k-points, 402 bands, k·p interpolation between the k-points): 82 s on 16 vCPUs (AMD EPYC).", "r²SCAN single point with independent-particle optics (42 atoms, 48 k-points, 1 k-point for the optics, 150 empty bands): 23 s on 16 vCPUs (AMD EPYC).", "Together these used 49 vCPU-minutes."]}}